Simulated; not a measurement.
{"material": "amorphous Nb₂O₅ on InAs", "family": "amorphous insulators on silicon, germanium and other cubic channels", "design": {"channel": "InAs", "host": "Nb", "guest": null, "share": 0.2, "nitrogen": 0}, "what": "one periodic stack of amorphous Nb₂O₅ and InAs(001), with two interfaces", "formula": "In48Nb42As40O117", "method": "A stack is periodic, with two abrupt interfaces on InAs(001), and has no native oxide, interlayer, hydrogen or fixed charge. Both of the channel's faces end in In. The insulator has just enough extra anions to take the electrons of the faces' cut bonds. The insulator was melted and quenched between the faces by the learned potential PET-MAD, with every mass set to 25 u, under restraints that keep the channel whole, its back bonds free of anions, the anions apart and the film unpolarised. Then r²SCAN relaxed it for up to about eight steps at one k-point, with the channel's inner planes held, and lined up the two sides by the potentials at their atoms. The insulator's edges are medians over 6 cells of the glass alone, which PET-MAD quenched and r²SCAN relaxed. They are from PBE0 with 1/ε∞ of exact exchange, in one snapshot of PET-MAD's zero-point and 300 K vibrations. The channel's edges are HSE06's at r²SCAN's lattice, with the valence edge raised as spin–orbit coupling raises r²SCAN's. The code is our DFT code, but for the channel's lattice and spin–orbit shift and the glass's ε∞, which are VASP's.", "check_against_measurements": {"summary": "This method failed its check, against internal photoemission from one group on 12 channels and photoemission from seven groups on silicon. Between channels, a change in the insulator's conduction edge over the channel's valence edge was 0.68 eV off (root mean square), where 0.5 was allowed and predicting no change gives 0.70. A change of insulator was 0.69 eV off for electrons, against 0.64, and 0.87 for holes, against 0.92. Without silica, both were about twice as far off as predicting no change. Against internal photoemission, the conduction edges of insulators other than silica lay 0.5 eV too low on silicon, on average, and 0.5 eV too high on germanium. Barriers for holes were 0.7 eV too high on average, and Al₂O₃'s and HfO₂'s on silicon 0.9 to 2.3 eV too high. Nine of the alloy channels weren't compared, SiGe among them. The channel's gap, which the barrier for electrons subtracts, is unchecked, as are the density, the permittivity and the bonds.", "properties": {}}, "caveats": ["The potential feels no long-range field, and it sets where the ions near the interface end up, and so the interface's dipole. Melting eight pairs again in r²SCAN moved their mean barriers by up to 0.7 eV, and the standard errors leave that out.", "A stack has a gap if r²SCAN gives it over 0.3 eV at its one k-point. The others are averaged in, and the mean is unsound if they are the majority.", "By our own rule, a cell is partly crystallised if its cations' strongest Bragg peak is over half a perfect crystal's. Glassy ones have 0.15 to 0.4 of it, and some lie between.", "The hybrid's gaps of these glasses can miss those of real films by about 2 eV either way. Silica's is 9.9 eV against a measured 8.9 (Afanas'ev and Stesmans, 2000)."], "this_stack": {"electron_barrier_ev": 2.349, "hole_barrier_ev": 2.683, "r2scan_gap_at_one_k_point_ev": 1.211}, "mean_of_all_stacks": {"electron_barrier_ev": 1.996, "hole_barrier_ev": 3.036, "percent_with_a_gap": 100.0}, "partly_crystallised": false, "strongest_bragg_peak_of_the_cations": 0.274, "mean_atom_of_the_channel_faces": {"bonds_to_insulator_anions": 2.688, "bonds_to_insulator_cations": 0.062, "bonds_along_the_face": 0.0, "share_with_under_four_bonds": 0.0}, "largest_force_left_ev_angstrom": 0.429, "quench_ps": 14.4, "structure_from_learned_potential": {"lattice_angstrom": [[12.219, 0.0, 0.0], [0.0, 12.219, 0.0], [0.0, 0.0, 36.994]], "sites_fractional": [["In", 0.0074, 0.0044, 0.4117], ["In", 0.2467, 0.246, 0.4047], ["In", 0.9852, 0.5024, 0.4162], ["In", 0.2283, 0.7082, 0.4279], ["In", 0.5081, 0.0034, 0.4045], ["In", 0.7575, 0.2725, 0.4108], ["In", 0.4661, 0.4687, 0.4129], ["In", 0.7829, 0.7728, 0.412], ["As", 0.1136, 0.3804, 0.3712], ["As", 0.3748, 0.1222, 0.3668], ["As", 0.1354, 0.8647, 0.3778], ["As", 0.3682, 0.6268, 0.3765], ["As", 0.6137, 0.3712, 0.3697], ["As", 0.8767, 0.1309, 0.3729], ["As", 0.6343, 0.8696, 0.3708], ["As", 0.8786, 0.6285, 0.3696], ["In", 0.9998, 0.2505, 0.3293], ["In", 0.243, 0.991, 0.3307], ["In", 0.007, 0.7546, 0.3311], ["In", 0.248, 0.5017, 0.3311], ["In", 0.4995, 0.2481, 0.3273], ["In", 0.7532, 0.0034, 0.3303], ["In", 0.498, 0.7461, 0.3313], ["In", 0.7474, 0.5006, 0.3307], ["As", 0.125, 0.125, 0.289], ["As", 0.375, 0.375, 0.289], ["As", 0.125, 0.625, 0.289], ["As", 0.375, 0.875, 0.289], ["As", 0.625, 0.125, 0.289], ["As", 0.875, 0.375, 0.289], ["As", 0.625, 0.625, 0.289], ["As", 0.875, 0.875, 0.289], ["In", 0.0, 0.0, 0.2477], ["In", 0.25, 0.25, 0.2477], ["In", 0.0, 0.5, 0.2477], ["In", 0.25, 0.75, 0.2477], ["In", 0.5, 0.0, 0.2477], ["In", 0.75, 0.25, 0.2477], ["In", 0.5, 0.5, 0.2477], ["In", 0.75, 0.75, 0.2477], ["As", 0.125, 0.375, 0.2064], ["As", 0.375, 0.125, 0.2064], ["As", 0.125, 0.875, 0.2064], ["As", 0.375, 0.625, 0.2064], ["As", 0.625, 0.375, 0.2064], ["As", 0.875, 0.125, 0.2064], ["As", 0.625, 0.875, 0.2064], ["As", 0.875, 0.625, 0.2064], ["In", 0.0, 0.25, 0.1651], ["In", 0.25, 0.0, 0.1651], ["In", 0.0, 0.75, 0.1651], ["In", 0.25, 0.5, 0.1651], ["In", 0.5, 0.25, 0.1651], ["In", 0.75, 0.0, 0.1651], ["In", 0.5, 0.75, 0.1651], ["In", 0.75, 0.5, 0.1651], ["As", 0.125, 0.125, 0.1239], ["As", 0.375, 0.375, 0.1239], ["As", 0.125, 0.625, 0.1239], ["As", 0.375, 0.875, 0.1239], ["As", 0.625, 0.125, 0.1239], ["As", 0.875, 0.375, 0.1239], ["As", 0.625, 0.625, 0.1239], ["As", 0.875, 0.875, 0.1239], ["In", 0.0001, 0.0006, 0.0799], ["In", 0.246, 0.2572, 0.0817], ["In", 0.0064, 0.4926, 0.0812], ["In", 0.2458, 0.7561, 0.0809], ["In", 0.4941, 0.0033, 0.0825], ["In", 0.7524, 0.2541, 0.08], ["In", 0.4983, 0.4999, 0.0818], ["In", 0.7493, 0.753, 0.0842], ["As", 0.1375, 0.3802, 0.0339], ["As", 0.3651, 0.1271, 0.0413], ["As", 0.1149, 0.8679, 0.0372], ["As", 0.3753, 0.6297, 0.0403], ["As", 0.6278, 0.3874, 0.0384], ["As", 0.8926, 0.1427, 0.0368], ["As", 0.6308, 0.8844, 0.0438], ["As", 0.8741, 0.625, 0.0463], ["In", 0.0358, 0.2417, 0.9872], ["In", 0.2325, 0.0085, 0.9991], ["In", 0.9901, 0.7251, 0.9958], ["In", 0.2471, 0.5333, 0.992], ["In", 0.5178, 0.2342, 0.0054], ["In", 0.7571, 0.0111, 0.0039], ["In", 0.5094, 0.7567, 0.0046], ["In", 0.7447, 0.5347, 0.9975], ["O", 0.0825, 0.7622, 0.7001], ["Nb", 0.1126, 0.0164, 0.9136], ["O", 0.7683, 0.4166, 0.7155], ["Nb", 0.7344, 0.5204, 0.4619], ["Nb", 0.6232, 0.7058, 0.9236], ["O", 0.6034, 0.3779, 0.766], ["O", 0.5733, 0.812, 0.8021], ["O", 0.5712, 0.998, 0.8405], ["Nb", 0.1862, 0.4438, 0.6342], ["O", 0.786, 0.4001, 0.8013], ["Nb", 0.3019, 0.3199, 0.7176], ["O", 0.268, 0.7525, 0.9417], ["Nb", 0.2304, 0.8254, 0.5274], ["Nb", 0.7084, 0.3463, 0.542], ["Nb", 0.8917, 0.2995, 0.7949], ["O", 0.0238, 0.5903, 0.9066], ["O", 0.7622, 0.2195, 0.4636], ["O", 0.4271, 0.2365, 0.738], ["O", 0.8642, 0.8737, 0.987], ["O", 0.1404, 0.1261, 0.4289], ["Nb", 0.3002, 0.6115, 0.8408], ["Nb", 0.6624, 0.1203, 0.483], ["O", 0.1058, 0.1294, 0.5307], ["O", 0.3962, 0.5749, 0.7919], ["O", 0.1945, 0.5217, 0.8174], ["O", 0.6302, 0.0779, 0.7578], ["O", 0.2148, 0.6344, 0.8849], ["O", 0.2446, 0.6964, 0.5566], ["Nb", 0.6218, 0.4752, 0.7208], ["O", 0.6451, 0.6586, 0.9755], ["O", 0.2873, 0.6207, 0.6933], ["Nb", 0.0627, 0.2192, 0.7185], ["O", 0.2604, 0.4522, 0.5251], ["O", 0.5255, 0.0396, 0.5031], ["O", 0.4227, 0.9123, 0.4441], ["O", 0.4167, 0.325, 0.8943], ["O", 0.6294, 0.2281, 0.5203], ["O", 0.7183, 0.6666, 0.4508], ["Nb", 0.057, 0.0392, 0.5658], ["Nb", 0.4567, 0.4584, 0.9143], ["Nb", 0.8537, 0.8816, 0.9366], ["O", 0.3317, 0.1165, 0.4683], ["O", 0.1284, 0.3586, 0.7242], ["Nb", 0.3677, 0.868, 0.9391], ["O", 0.9486, 0.9816, 0.9092], ["Nb", 0.6275, 0.4209, 0.8184], ["O", 0.0811, 0.5917, 0.5249], ["O", 0.9396, 0.7891, 0.5004], ["O", 0.0359, 0.3765, 0.7945], ["O", 0.3359, 0.3685, 0.4359], ["O", 0.2279, 0.1901, 0.7153], ["O", 0.9318, 0.9608, 0.7567], ["Nb", 0.5712, 0.2208, 0.7538], ["O", 0.9198, 0.2661, 0.8466], ["O", 0.0162, 0.3727, 0.9509], ["O", 0.4914, 0.7602, 0.9465], ["Nb", 0.6926, 0.069, 0.8189], ["O", 0.7742, 0.7603, 0.9185], ["O", 0.664, 0.3708, 0.8651], ["Nb", 0.3956, 0.9822, 0.4869], ["O", 0.6184, 0.5708, 0.8182], ["O", 0.0013, 0.793, 0.9424], ["O", 0.6029, 0.2104, 0.8114], ["O", 0.2305, 0.7499, 0.8301], ["O", 0.1726, 0.7649, 0.485], ["Nb", 0.1287, 0.6327, 0.707], ["O", 0.3926, 0.5318, 0.874], ["O", 0.8792, 0.8921, 0.4375], ["O", 0.7355, 0.9828, 0.9419], ["O", 0.1231, 0.6277, 0.9697], ["O", 0.9026, 0.5719, 0.4738], ["O", 0.9622, 0.2625, 0.6768], ["O", 0.6405, 0.3992, 0.5851], ["O", 0.7589, 0.9999, 0.4919], ["Nb", 0.9391, 0.4931, 0.9331], ["O", 0.6178, 0.4971, 0.6686], ["O", 0.5846, 0.5737, 0.9059], ["O", 0.0469, 0.1575, 0.9011], ["O", 0.134, 0.8496, 0.892], ["O", 0.6428, 0.254, 0.712], ["Nb", 0.0603, 0.1622, 0.6354], ["O", 0.1346, 0.9021, 0.5595], ["Nb", 0.239, 0.8969, 0.8443], ["O", 0.2888, 0.5729, 0.4597], ["O", 0.3788, 0.8575, 0.5216], ["O", 0.0751, 0.101, 0.6815], ["O", 0.923, 0.2844, 0.7416], ["O", 0.1937, 0.0335, 0.8723], ["O", 0.0683, 0.148, 0.7656], ["Nb", 0.0248, 0.0212, 0.7907], ["O", 0.5927, 0.1743, 0.893], ["O", 0.8383, 0.4562, 0.8952], ["O", 0.4835, 0.3744, 0.8261], ["O", 0.9343, 0.979, 0.5389], ["O", 0.0155, 0.026, 0.4713], ["O", 0.4384, 0.7103, 0.835], ["O", 0.8159, 0.1663, 0.7907], ["Nb", 0.4892, 0.2409, 0.8562], ["O", 0.1073, 0.0983, 0.9664], ["O", 0.3664, 0.9266, 0.8198], ["O", 0.8883, 0.596, 0.9665], ["O", 0.6437, 0.1279, 0.9843], ["Nb", 0.5749, 0.0947, 0.9363], ["O", 0.0347, 0.5494, 0.742], ["O", 0.0979, 0.4507, 0.4579], ["O", 0.1556, 0.077, 0.6075], ["O", 0.4528, 0.7058, 0.7437], ["O", 0.3834, 0.8934, 0.9893], ["Nb", 0.7074, 0.4358, 0.6313], ["O", 0.5973, 0.1077, 0.4376], ["O", 0.595, 0.4746, 0.4496], ["O", 0.2128, 0.6233, 0.7548], ["O", 0.3646, 0.4861, 0.9523], ["O", 0.3656, 0.8643, 0.8829], ["Nb", 0.2375, 0.4357, 0.4729], ["O", 0.2467, 0.9759, 0.9409], ["O", 0.9739, 0.058, 0.8353], ["Nb", 0.361, 0.5858, 0.7365], ["Nb", 0.2004, 0.5448, 0.5603], ["Nb", 0.9026, 0.9387, 0.4901], ["Nb", 0.7314, 0.3562, 0.9145], ["O", 0.4645, 0.1797, 0.9545], ["Nb", 0.4943, 0.8624, 0.8467], ["Nb", 0.0164, 0.6606, 0.486], ["O", 0.7653, 0.3023, 0.6504], ["O", 0.1938, 0.2703, 0.4837], ["Nb", 0.9098, 0.1497, 0.8777], ["O", 0.1286, 0.2983, 0.6278], ["O", 0.7527, 0.9537, 0.7947], ["Nb", 0.8128, 0.272, 0.6985], ["O", 0.2299, 0.9763, 0.4993], ["O", 0.8126, 0.5237, 0.6231], ["O", 0.2915, 0.5091, 0.6031], ["O", 0.7337, 0.8926, 0.7162], ["O", 0.3871, 0.1552, 0.8431], ["O", 0.0962, 0.4821, 0.5899], ["Nb", 0.5263, 0.673, 0.7898], ["O", 0.8139, 0.2241, 0.913], ["O", 0.29, 0.377, 0.6708], ["O", 0.6298, 0.5966, 0.7478], ["O", 0.2823, 0.4261, 0.7559], ["O", 0.4952, 0.9727, 0.9272], ["O", 0.0649, 0.6576, 0.4358], ["O", 0.9572, 0.1139, 0.6009], ["O", 0.5884, 0.3807, 0.9344], ["O", 0.8082, 0.1201, 0.7093], ["O", 0.7292, 0.4698, 0.5103], ["O", 0.8343, 0.2978, 0.554], ["Nb", 0.1301, 0.7085, 0.9193], ["Nb", 0.7768, 0.9976, 0.7425], ["O", 0.4557, 0.4681, 0.719], ["Nb", 0.1319, 0.4729, 0.7721], ["O", 0.1426, 0.9341, 0.8032], ["O", 0.5843, 0.8022, 0.8839], ["O", 0.8209, 0.4311, 0.4284], ["Nb", 0.1756, 0.1228, 0.4797], ["O", 0.1075, 0.5349, 0.6636], ["O", 0.7891, 0.4109, 0.9591], ["O", 0.7768, 0.0757, 0.8605]]}, "structure_after_r2scan": {"lattice_angstrom": [[12.219, 0.0, 0.0], [0.0, 12.219, 0.0], [0.0, 0.0, 36.994]], "sites_fractional": [["In", 0.0088, 0.0064, 0.413], ["In", 0.2464, 0.246, 0.4061], ["In", 0.9838, 0.5035, 0.4173], ["In", 0.2282, 0.7086, 0.4289], ["In", 0.5121, 0.0078, 0.4059], ["In", 0.7547, 0.2739, 0.4128], ["In", 0.4651, 0.4695, 0.4135], ["In", 0.7845, 0.7754, 0.4137], ["As", 0.1128, 0.3801, 0.3723], ["As", 0.3756, 0.1232, 0.3682], ["As", 0.136, 0.8658, 0.3789], ["As", 0.3672, 0.628, 0.3771], ["As", 0.6131, 0.3722, 0.3705], ["As", 0.8757, 0.1325, 0.3746], ["As", 0.6353, 0.871, 0.3719], ["As", 0.8785, 0.6308, 0.3706], ["In", 0.9991, 0.2499, 0.33], ["In", 0.2437, 0.9918, 0.3314], ["In", 0.0079, 0.7559, 0.3317], ["In", 0.2478, 0.5013, 0.3318], ["In", 0.4997, 0.2482, 0.3279], ["In", 0.7541, 0.0044, 0.3309], ["In", 0.4983, 0.7468, 0.3319], ["In", 0.7477, 0.5015, 0.3315], ["As", 0.125, 0.125, 0.289], ["As", 0.375, 0.375, 0.289], ["As", 0.125, 0.625, 0.289], ["As", 0.375, 0.875, 0.289], ["As", 0.625, 0.125, 0.289], ["As", 0.875, 0.375, 0.289], ["As", 0.625, 0.625, 0.289], ["As", 0.875, 0.875, 0.289], ["In", 0.0, 0.0, 0.2477], ["In", 0.25, 0.25, 0.2477], ["In", 0.0, 0.5, 0.2477], ["In", 0.25, 0.75, 0.2477], ["In", 0.5, 0.0, 0.2477], ["In", 0.75, 0.25, 0.2477], ["In", 0.5, 0.5, 0.2477], ["In", 0.75, 0.75, 0.2477], ["As", 0.125, 0.375, 0.2064], ["As", 0.375, 0.125, 0.2064], ["As", 0.125, 0.875, 0.2064], ["As", 0.375, 0.625, 0.2064], ["As", 0.625, 0.375, 0.2064], ["As", 0.875, 0.125, 0.2064], ["As", 0.625, 0.875, 0.2064], ["As", 0.875, 0.625, 0.2064], ["In", 0.0, 0.25, 0.1651], ["In", 0.25, 0.0, 0.1651], ["In", 0.0, 0.75, 0.1651], ["In", 0.25, 0.5, 0.1651], ["In", 0.5, 0.25, 0.1651], ["In", 0.75, 0.0, 0.1651], ["In", 0.5, 0.75, 0.1651], ["In", 0.75, 0.5, 0.1651], ["As", 0.125, 0.125, 0.1239], ["As", 0.375, 0.375, 0.1239], ["As", 0.125, 0.625, 0.1239], ["As", 0.375, 0.875, 0.1239], ["As", 0.625, 0.125, 0.1239], ["As", 0.875, 0.375, 0.1239], ["As", 0.625, 0.625, 0.1239], ["As", 0.875, 0.875, 0.1239], ["In", 0.001, 0.998, 0.0798], ["In", 0.2516, 0.2511, 0.0807], ["In", 0.01, 0.4879, 0.0822], ["In", 0.2448, 0.7558, 0.0814], ["In", 0.4914, 0.0071, 0.0813], ["In", 0.7522, 0.2509, 0.08], ["In", 0.4997, 0.4955, 0.0825], ["In", 0.7468, 0.756, 0.0847], ["As", 0.1332, 0.371, 0.0349], ["As", 0.3746, 0.1333, 0.0367], ["As", 0.1129, 0.8628, 0.0374], ["As", 0.3711, 0.6218, 0.0428], ["As", 0.6209, 0.375, 0.0388], ["As", 0.8883, 0.135, 0.0362], ["As", 0.6278, 0.8839, 0.0436], ["As", 0.8718, 0.6195, 0.0507], ["In", 0.0318, 0.2294, 0.9883], ["In", 0.2419, 0.9985, 0.001], ["In", 0.9839, 0.7099, 0.9993], ["In", 0.2439, 0.5224, 0.9955], ["In", 0.5253, 0.236, 0.9925], ["In", 0.7524, 0.0058, 0.0017], ["In", 0.5084, 0.7454, 0.0084], ["In", 0.7434, 0.5219, 0.0037], ["O", 0.0719, 0.7403, 0.709], ["Nb", 0.1039, 0.9979, 0.919], ["O", 0.7791, 0.3823, 0.7276], ["Nb", 0.7324, 0.5227, 0.4628], ["Nb", 0.6174, 0.6722, 0.9288], ["O", 0.5959, 0.3444, 0.7734], ["O", 0.5625, 0.7842, 0.8081], ["O", 0.5636, 0.9563, 0.8514], ["Nb", 0.1704, 0.4369, 0.6326], ["O", 0.7806, 0.3955, 0.806], ["Nb", 0.2798, 0.2959, 0.7127], ["O", 0.2628, 0.7204, 0.9473], ["Nb", 0.2352, 0.8238, 0.5283], ["Nb", 0.7042, 0.3506, 0.5434], ["Nb", 0.877, 0.2822, 0.8033], ["O", 0.0142, 0.5714, 0.9085], ["O", 0.7617, 0.2262, 0.4662], ["O", 0.398, 0.2129, 0.7339], ["O", 0.857, 0.862, 0.988], ["O", 0.1455, 0.1213, 0.4301], ["Nb", 0.2883, 0.5848, 0.8446], ["Nb", 0.6635, 0.125, 0.4853], ["O", 0.1181, 0.1266, 0.5344], ["O", 0.395, 0.5432, 0.7931], ["O", 0.1964, 0.4845, 0.82], ["O", 0.5964, 0.0646, 0.7459], ["O", 0.2085, 0.6048, 0.8889], ["O", 0.2492, 0.693, 0.5576], ["Nb", 0.6231, 0.4426, 0.7269], ["O", 0.6418, 0.6455, 0.9814], ["O", 0.2853, 0.6139, 0.6977], ["Nb", 0.0476, 0.1715, 0.7227], ["O", 0.2592, 0.4525, 0.5256], ["O", 0.5292, 0.0396, 0.5042], ["O", 0.4248, 0.9158, 0.4449], ["O", 0.4048, 0.3001, 0.8984], ["O", 0.6238, 0.2331, 0.5219], ["O", 0.717, 0.669, 0.4519], ["Nb", 0.0644, 0.036, 0.5683], ["Nb", 0.4464, 0.4336, 0.918], ["Nb", 0.8473, 0.8577, 0.9382], ["O", 0.3353, 0.118, 0.4713], ["O", 0.1348, 0.2953, 0.7407], ["Nb", 0.3613, 0.8371, 0.9425], ["O", 0.9484, 0.9559, 0.9128], ["Nb", 0.6225, 0.4035, 0.8236], ["O", 0.0803, 0.5938, 0.5263], ["O", 0.9445, 0.7924, 0.5017], ["O", 0.0197, 0.3598, 0.7975], ["O", 0.3355, 0.3687, 0.4365], ["O", 0.1882, 0.187, 0.6904], ["O", 0.8962, 0.9587, 0.767], ["Nb", 0.5422, 0.2007, 0.7534], ["O", 0.9002, 0.2788, 0.8555], ["O", 0.0022, 0.3551, 0.9515], ["O", 0.4823, 0.727, 0.9507], ["Nb", 0.6675, 0.06, 0.8314], ["O", 0.762, 0.7348, 0.9223], ["O", 0.6511, 0.3439, 0.8693], ["Nb", 0.3992, 0.9814, 0.4883], ["O", 0.6064, 0.5508, 0.8283], ["O", 0.9934, 0.768, 0.9452], ["O", 0.5551, 0.1594, 0.8109], ["O", 0.214, 0.7196, 0.8336], ["O", 0.1771, 0.7616, 0.4864], ["Nb", 0.1282, 0.613, 0.7115], ["O", 0.3905, 0.5116, 0.8786], ["O", 0.8814, 0.8961, 0.4396], ["O", 0.728, 0.96, 0.9403], ["O", 0.1108, 0.6047, 0.9733], ["O", 0.9005, 0.5755, 0.475], ["O", 0.9577, 0.2518, 0.6855], ["O", 0.6453, 0.3986, 0.589], ["O", 0.7641, 0.0068, 0.4948], ["Nb", 0.927, 0.4784, 0.9357], ["O", 0.6415, 0.4818, 0.6766], ["O", 0.5899, 0.5276, 0.9163], ["O", 0.0317, 0.1408, 0.9041], ["O", 0.1288, 0.8205, 0.8963], ["O", 0.6167, 0.2616, 0.7141], ["Nb", 0.0787, 0.1428, 0.6416], ["O", 0.1431, 0.9002, 0.5616], ["Nb", 0.2202, 0.8664, 0.8504], ["O", 0.2902, 0.5724, 0.46], ["O", 0.3832, 0.8553, 0.5224], ["O", 0.0353, 0.0629, 0.684], ["O", 0.9231, 0.218, 0.7527], ["O", 0.1809, 0.0102, 0.8769], ["O", 0.0998, 0.0726, 0.7596], ["Nb", 0.0127, 0.0046, 0.7945], ["O", 0.5758, 0.1339, 0.8846], ["O", 0.818, 0.4482, 0.9003], ["O", 0.4743, 0.3526, 0.829], ["O", 0.9435, 0.9818, 0.5411], ["O", 0.0173, 0.031, 0.4735], ["O", 0.419, 0.6827, 0.8361], ["O", 0.7674, 0.1727, 0.8035], ["Nb", 0.4582, 0.2192, 0.8563], ["O", 0.1079, 0.0868, 0.9668], ["O", 0.3482, 0.8979, 0.8259], ["O", 0.8802, 0.5779, 0.9702], ["O", 0.6438, 0.1174, 0.9772], ["Nb", 0.5712, 0.0596, 0.9315], ["O", 0.0379, 0.5081, 0.7412], ["O", 0.0968, 0.4545, 0.4594], ["O", 0.1692, 0.0615, 0.6131], ["O", 0.4572, 0.6807, 0.7473], ["O", 0.3812, 0.8765, 0.9917], ["Nb", 0.715, 0.4215, 0.6353], ["O", 0.6026, 0.1108, 0.4391], ["O", 0.5939, 0.476, 0.4502], ["O", 0.2081, 0.5971, 0.7594], ["O", 0.3574, 0.4608, 0.9563], ["O", 0.3485, 0.8321, 0.8878], ["Nb", 0.2369, 0.4366, 0.4733], ["O", 0.238, 0.9458, 0.9448], ["O", 0.97, 0.104, 0.8288], ["Nb", 0.3596, 0.5633, 0.7391], ["Nb", 0.1994, 0.5453, 0.5606], ["Nb", 0.9056, 0.9423, 0.4918], ["Nb", 0.7163, 0.344, 0.9206], ["O", 0.4569, 0.1359, 0.9497], ["Nb", 0.4794, 0.8296, 0.8523], ["Nb", 0.016, 0.6616, 0.4868], ["O", 0.7606, 0.2843, 0.6551], ["O", 0.1918, 0.2704, 0.4831], ["Nb", 0.8992, 0.1482, 0.8807], ["O", 0.1197, 0.2915, 0.6292], ["O", 0.7016, 0.9591, 0.7975], ["Nb", 0.8091, 0.2526, 0.7026], ["O", 0.2328, 0.973, 0.5001], ["O", 0.8281, 0.5001, 0.6283], ["O", 0.2842, 0.4984, 0.603], ["O", 0.7196, 0.8714, 0.7215], ["O", 0.3439, 0.1489, 0.8437], ["O", 0.0877, 0.4866, 0.5904], ["Nb", 0.5204, 0.6448, 0.794], ["O", 0.7975, 0.2118, 0.9162], ["O", 0.2836, 0.3769, 0.6713], ["O", 0.6299, 0.5584, 0.7577], ["O", 0.2769, 0.4117, 0.7492], ["O", 0.4959, 0.9319, 0.9276], ["O", 0.0641, 0.6601, 0.4368], ["O", 0.9742, 0.1124, 0.6053], ["O", 0.5709, 0.3357, 0.9424], ["O", 0.7846, 0.1037, 0.7122], ["O", 0.7245, 0.4737, 0.5117], ["O", 0.8298, 0.298, 0.5537], ["Nb", 0.1225, 0.6818, 0.9235], ["Nb", 0.7449, 0.9852, 0.7461], ["O", 0.4647, 0.4548, 0.7215], ["Nb", 0.1303, 0.4397, 0.7741], ["O", 0.097, 0.9002, 0.8174], ["O", 0.5634, 0.7501, 0.8873], ["O", 0.8192, 0.4329, 0.4299], ["Nb", 0.1791, 0.1218, 0.4811], ["O", 0.1033, 0.5237, 0.6662], ["O", 0.7761, 0.3924, 0.9644], ["O", 0.7858, 0.0482, 0.8651]]}, "definitions": "The barrier for holes is the channel's valence edge less the insulator's, and that for electrons is the insulator's conduction edge less the channel's. By our own rule, the glass's valence edge passes over one filled level for every 20 anions, which in oxides usually puts it 0.2 to 0.7 eV under the highest, and with nitrogen can put it further. Its conduction edge passes over up to as many empty levels that are spread over fewer than ten atoms.", "run_times": ["r²SCAN and HSE06 on the channel's crystal in our DFT code (8 atoms): 52 s on 16 vCPUs (AMD EPYC).", "melt, quench and vibrations of the glass with PET-MAD, 6 runs (98 atoms): 1,696 to 1,790 s each on 4 vCPUs (Intel Xeon).", "r²SCAN relaxation of the glass in our DFT code, 6 runs (98 atoms): 217 to 749 s each on 16 vCPUs (AMD EPYC, Intel Xeon).", "levels of the glass in our DFT code, once with HSE06 and twice with dielectric-dependent PBE0, 6 runs (98 atoms): 242 to 459 s each on 16 vCPUs (AMD EPYC).", "melt and quench of the insulator on the channel with PET-MAD, 10 runs (247 atoms): 518 to 1,305 s each on 16 vCPUs (AMD EPYC, Intel Xeon).", "r²SCAN relaxation of the stack in our DFT code, 10 runs (247 atoms): 388 to 984 s each on 16 vCPUs (AMD EPYC, Intel Xeon)."]}